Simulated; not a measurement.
{"formula": "BaSrNiO4", "space_group": "I4mm", "property": "band gap", "method": {"name": "HSE06, without phonons or spin–orbit coupling", "program": "dft", "known_error": "In our tests HSE06 and r²SCAN disagreed on which magnets are half-metals, as on Co₂MnSi and Co₂FeSi, and we have no test of one spin's gap against measurement."}, "notes": ["HSE06 exaggerates a metal's splitting of the spins, and can make a half-metal of one that really has no such gap, or no moments.", "The calculation keeps the crystal's symmetry, so it could miss a gap that needs orbitals or charges to order, or atoms to pair.", "The remaining notes are on the crystal's structure and ground state.", "r²SCAN+U can choose the wrong magnetic order, or give one to a crystal that really has none."], "caution": "The crystal's structure or ground state is in some doubt; see the notes after the results.", "structure": {"cell": {"a": 3.913, "c": 12.684}, "sites": [["Ba", "2a", 0, 0, 0], ["Sr", "2a", 0, 0, 0.2814], ["Ni", "2a", 0, 0, 0.6445], ["O", "2a", 0, 0, 0.4912], ["O", "2a", 0, 0, 0.7951], ["O", "4b", 0, 0.5, 0.1503]], "relaxed_in": "r²SCAN+U (U = 2.4 eV on Ni)", "starting_structure": "a calculated one from the Alexandria database"}, "values": {"band_gap_eV": 0.0, "gap_of_one_spin_eV": 2.82, "sizes_of_the_largest_moments_within_atomic_spheres_μB": {"Ni": 0.92, "O": 0.27}}, "ground_state": {"method": "r²SCAN+U", "program": "dft", "energy_above_hull_meV_per_atom": 96, "band_gap_eV": 0.0, "magnetic_order": "ferrimagnetic"}, "notes_on_the_results": {"notes": ["It is a half-metal in HSE06: the spin of the negative moments has a gap of 2.82 eV, with the Fermi level about 0.5 eV above the gap's lower edge.", "In r²SCAN+U it is a half-metal too.", "The remaining notes are on the crystal's structure and ground state.", "The crystal comes out as a metal with its U, which suits insulators: a U favours moments, and an order of charges or orbitals that would open a gap can be missed."]}, "run_times": {"this_property": ["HSE06 single point with band energies, 2 runs (7 atoms, 147 k-points, bands at 12 k-points, spin-polarised): 50 to 54 s each on 16 vCPUs (AMD EPYC).", "PBEsol+U single point, 2 runs (7 atoms, 32 k-points, spin-polarised): 6 to 7 s each on 4 vCPUs (AMD EPYC).", "PBEsol+U search for the lowest filling of the orbitals (7 atoms, 32 k-points, spin-polarised, light settings): 7 s on 4 vCPUs (AMD EPYC).", "Together these used 29 vCPU-minutes."]}}